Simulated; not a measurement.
{"formula": "Pb(SeH)I", "space_group": "P6_3mc", "property": "refractive index and optical absorption", "method": {"name": "r²SCAN+rVV10 by independent particles, moved to HSE06's gap, without excitons, local fields, phonons or spin–orbit coupling", "program": "dft", "known_error": "In our tests on 54 crystals with direct gaps over 1.2 eV, it missed the refractive index measured below the gap by 3% on average, while Abbe numbers were about a quarter too high, and absorption near the edge was often only half the measured."}, "notes": ["Local fields would lower the index and the absorption most for light polarised perpendicular to its layers. In our tests on four layered semiconductors, that index less the one within the layers was 0.2 to 0.6 too high, so a large birefringence may be half the real one, and a small one many times too small or of the wrong sign. If p, d or f levels of Pb and I form a band edge, spin–orbit coupling mixes them, which can brighten a weak or forbidden transition, though not one that parity forbids, and can shrink the spread between polarisations.", "The onsets share the error of HSE06's gap. In our tests on ten halides of Tl or Pb, HSE06 without spin–orbit coupling missed the measured gap by 0.3 eV on average, either way.", "In our tests on five halides of Tl or Pb, HSE06's gap with the coupling was 0.4 to 1.0 eV narrower than the measured one.", "Coordinates of k are in the reciprocal axes of the conventional cell.", "The remaining notes are on the crystal's structure and ground state.", "Without spin–orbit coupling, the gap in r²SCAN+rVV10 of a compound of Pb, Bi or Po can be far wider than the real one, as it is in PbTe and Bi₂Te₃.", "With spin–orbit coupling a gap in r²SCAN+rVV10 is usually too narrow, so it needn't be nearer the real one than the gap without."], "caution": "Some of these results are doubtful; see the notes after them.", "structure": {"cell": {"a": 4.719, "c": 12.78}, "sites": [["Pb", "2b", "1/3", "2/3", 0], ["H", "2a", 0, 0, 0.2139], ["Se", "2a", 0, 0, 0.0991], ["I", "2b", "1/3", "2/3", 0.3487]], "relaxed_in": "r²SCAN+rVV10", "starting_structure": "a calculated one, made by putting other elements into a structure from the Materials Project or the Crystallography Open Database and relaxing it with the learned potential PET-OMat"}, "values": {"refractive_index_at_long_wavelengths": 2.44, "electronic_permittivity": 5.97, "refractive_index_at_589_nm": 2.65, "refractive_index_at_589_nm_by_polarisation": {"across c": 2.73, "along c": 2.48}, "birefringence_at_long_wavelengths": 0.174, "birefringence_at_589_nm": 0.25, "abbe_number": null, "onset_of_direct_absorption_at_1_per_μm_eV": 3.17, "onset_above_band_gap_eV": 0.79, "onset_of_direct_absorption_at_10_per_μm_eV": 3.4, "direct_absorption_at_589_nm_per_μm": 0, "efficiency_of_an_ideal_solar_cell_0.5_μm_thick_by_direct_absorption_percent": 2.1}, "ground_state": {"method": "r²SCAN+rVV10", "program": "dft", "energy_above_hull_meV_per_atom": 53, "magnetic_order": "none"}, "notes_on_the_results": {"notes": ["Every transition is moved up by 0.39 eV, which makes the least direct gap 3.15 eV, as in HSE06. The band gap in HSE06 is 2.37 eV, and without phonons nothing is absorbed between the two.", "The transition across r²SCAN+rVV10's least direct gap, at a point near k = (0.29, 0, 0), is weak: its Kane energy 2|p|²/m is 0.81 eV, as a mean over polarisations (1.2 across c and 0.03 along c). The first transition at that point whose mean Kane energy is 1 eV or more lies 0.56 eV higher.", "Some polarisation reaches 1 per μm at 3.16 eV, and at 3.27 eV all of them do, a spread of 0.11 eV. By axis, it is first reached at 3.16 eV across c and 3.27 eV along c.", "Up to 10 eV, the mean ε₂, smoothed by 0.1 eV, has peaks of 11 at 4.0 eV and 14 at 4.8 eV.", "The mean index rises by 0.1929 from 656 to 486 nm, for an Abbe number of 8.6, which doesn't count, since with phonons the crystal would absorb some of that light across its indirect gap.", "Sunlight (AM1.5G) offers 7.9 mA/cm² above the band gap of 2.37 eV, of which a film 500 nm thick on a mirror, with no reflection at its front, absorbs 1.1 by direct transitions. With only the radiative loss of a perfect absorber with that gap, a film's efficiency would be 2.1%. With so indirect a gap a real film also absorbs with a phonon's help, as silicon does, and could be far more efficient.", "Spin–orbit coupling, which is left out, narrows the least direct gap by 0.62 eV, and may move the onsets by as much. A solar cell's efficiency could be far from this one."]}, "run_times": {"this_property": ["HSE06 single point with band energies (8 atoms, 50 k-points, bands at 4 k-points): 19 s on 16 vCPUs (AMD EPYC).", "r²SCAN+rVV10 single point with independent-particle optics (8 atoms, 108 k-points, 92 bands, k·p interpolation between the k-points): 49 s on 4 vCPUs (Intel Xeon).", "r²SCAN+rVV10 single point with independent-particle optics (8 atoms, 108 k-points, 1 k-point for the optics, 19 empty bands): 30 s on 4 vCPUs (Intel Xeon).", "Together these used 10 vCPU-minutes."]}}